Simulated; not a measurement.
{"formula": "Y2CClF", "space_group": "P3m1", "property": "effective masses", "method": {"name": "r²SCAN+rVV10 without spin–orbit coupling or phonons, as the bare bands' conductivity masses, averaged over each edge's carriers at 300 K", "program": "The DFT code and BoltzTraP2 26.3.1", "known_error": "We have no test on bands as narrow as its holes', whose masses depend strongly on the functional, and whose real carriers often hop as small polarons, while in our tests the electrons' masses of 12 semiconductors were 8% off HSE06's."}, "notes": ["A carrier's mass is the harmonic mean over directions.", "The distance to the next band is the least at one k-point, among the states within 0.1 eV of the edge.", "Spin–orbit coupling splits a degenerate valence top, and can make the holes' density-of-states mass lighter.", "Values are capped at 50 mₑ. A heavier mass is only rough, and the interpolation's noise can make it far too light.", "The remaining notes are on the crystal's structure and ground state.", "The gap in r²SCAN+rVV10 is typically 20 to 30% too narrow, by our tests."], "caution": "The crystal's structure or ground state is in some doubt; see the notes after the results.", "values": {"electron_mass_mₑ": 0.69, "electron_masses_by_direction_mₑ": {"in the ab plane": 0.53, "along c": 1.7}, "electron_density_of_states_mass_mₑ": 1.8, "effective_density_of_conduction_states_at_300_K_per_cm3": 6.3e+19, "conduction_bottom_at": "M", "distance_to_the_next_conduction_band_eV": 2.77, "hole_mass_mₑ": 3.8, "hole_masses_by_direction_mₑ": {"in the ab plane": 2.6, "along c": "over 50"}, "hole_density_of_states_mass_mₑ": 9.9, "effective_density_of_valence_states_at_300_K_per_cm3": 7.8e+20, "valence_top_at": "Γ", "distance_to_the_next_valence_band_eV": 0.0}, "structure": {"cell": {"a": 3.663, "c": 7.713}, "sites": [["Y", "1a", 0, 0, 0], ["Y", "1b", "1/3", "2/3", 0.3498], ["C", "1c", "2/3", "1/3", 0.1866], ["Cl", "1a", 0, 0, 0.5895], ["F", "1b", "1/3", "2/3", 0.8816]], "relaxed_in": "r²SCAN+rVV10", "starting_structure": "a calculated one from the Open Quantum Materials Database"}, "ground_state": {"method": "r²SCAN+rVV10", "program": "dft", "energy_above_hull_meV_per_atom": 18, "magnetic_order": "none"}, "notes_on_the_results": {"notes": ["Holes, whose edge lies at Γ: 2.57 mₑ in the ab plane and 51 along c, with a harmonic mean of 3.76. Their density-of-states mass, with all bands and valleys, is 9.93 mₑ. Two bands meet at the edge, to within 5 meV.", "The remaining notes are on the crystal's structure and ground state.", "The crystal's strongest bonds, judged by their lengths, formed layers before its relaxation, and now form a three-dimensional network."]}, "run_times": {"this_property": ["r²SCAN+rVV10 single point with band energies, 6 runs (5 atoms, 144 k-points): from 5 s (bands at 1 k-point) to 17 s (bands at 320 k-points) on 4 vCPUs (AMD EPYC), summing to 68 s.", "BoltzTraP2, band interpolation and Boltzmann transport (5 atoms, 3 bands, 569 irreducible k-points): 13 s on 4 vCPUs (AMD EPYC).", "Together these used 5.4 vCPU-minutes."]}}